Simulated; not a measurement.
{"formula": "Cu3SbSe4", "space_group": "I-42m", "property": "surface energy and work function", "of": {"face": "(0 0 1)", "termination": "half a plane of Cu, with 2 Se at 1.31 Å beneath it as cut"}, "method": {"name": "r²SCAN on a slab", "program": "dft", "known_error": "In our r²SCAN tests, work functions were 0.2 eV too low on average and up to 0.7 (37 faces of 16 crystals), and five elements' mean surface energies within 21% of measurement; compounds' are untested."}, "notes": ["The surface stress is rough: in our test on one face of a metal, it went from 0.8 to 1.9 N/m with the mesh and the thickness.", "The cut leaves half of one plane on each side, and a face that ends in a whole plane can have very different values.", "The cut breaks 12.5 Cu–Se (2.40 Å) bonds per nm², for the two new faces together.", "The slab is bare and stoichiometric. A learned potential (PET-OMat) chose its cut and starting positions, from which r²SCAN relaxed it. A reconstruction may have been missed, and no other thickness was tried.", "The values leave out spin–orbit coupling.", "The remaining notes are on the crystal's structure and ground state.", "r²SCAN puts Cu's and Ag's filled d levels too high, so such a compound's gap is typically 0.6 to 1.1 eV too narrow, and can close."], "caution": "Some of these results are doubtful; see the notes after them.", "structure": {"cell": {"a": 5.664, "c": 11.286}, "sites": [["Cu", "2a", 0, 0, 0], ["Cu", "4d", 0, 0.5, 0.25], ["Sb", "2b", 0, 0, 0.5], ["Se", "8i", 0.2343, 0.2343, 0.1337]], "relaxed_in": "r²SCAN", "starting_structure": "a measured one from the Crystallography Open Database", "slab": {"atoms": 24, "thickness_A": 16.9, "surface_cell": {"a": 5.66, "b": 5.66, "gamma": 90.0}}}, "values": {"surface_energy_J_per_m2": 0.37, "work_function_eV": 4.94, "tensile_surface_stress_averaged_over_directions_N_per_m": 0.2, "outer_atoms_move_out_from_slab_middle_A": {"Cu": -1.19}}, "ground_state": {"method": "r²SCAN", "program": "dft", "energy_above_hull_meV_per_atom": 0, "magnetic_order": "none"}, "notes_on_the_results": {"notes": ["Relaxing moves Cu atoms by up to 1.2 Å, so the values are of a face that has rearranged, and may no longer end as it was cut.", "The atoms of so soft a crystal can stay where the learned potential left them, with forces under the limit, so the outer atoms' moves are unsure.", "The remaining notes are on the crystal's structure and ground state.", "Learned potentials relaxed some other structures of this formula and put them higher, and DFT didn't calculate them, so one may still be lower."]}, "run_times": {"this_property": ["The learned potential PET-OMat, first guess at the structure, which DFT may not use (8 atoms): 11 s on 4 vCPUs (Intel Xeon).", "The learned potential PET-OMat, screening and relaxations of candidate slabs, 3 runs (at most 112 atoms): from 61 s (1 face) to 5.4 min (12 faces) on 16 vCPUs (AMD EPYC), summing to 7.6 min.", "r²SCAN relaxation in a fixed cell, 4 runs (cell with vacuum): from 5.1 min (24 atoms, 49 k-points, 5 steps) to 61 min (48 atoms, 18 k-points, 14 steps) on 16 vCPUs (AMD EPYC), summing to 87 min.", "r²SCAN single point, 6 runs: from 60 s (24 atoms, 64 k-points, cell with vacuum) to 17 min (48 atoms, 40 k-points, cell with vacuum) on 16 vCPUs, summing to 34 min.", "r²SCAN single point, 2 runs (8 atoms): 3.2 min (1,200 k-points) and 3.2 min (1,088 k-points) on 4 vCPUs (Intel Xeon).", "Together these used 35 vCPU-hours.", "These runs were for 4 cuts of its faces together."]}}